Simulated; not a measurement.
{"formula": "NiCu2Zn6", "space_group": "P-3m1", "property": "plasma frequency and Fermi velocity", "method": {"name": "r²SCAN", "program": "The DFT code and BoltzTraP2 26.3.1", "known_error": "In our tests on 28 metals, its plasma frequencies missed the measured ones by 13% in the median and were mostly too high, most of all in the magnets Fe and FeSn, at 1.7 and 2.6 times the measured."}, "notes": ["BoltzTraP2 interpolated the bands from 564 irreducible k-points. The sums over the Fermi surface are at 300 K, without spin–orbit coupling. The plasma frequency is Drude's, unscreened. All electrons are taken to have one mean free path λ, which isn't calculated. Correlations that make electrons heavier are left out."], "structure": {"cell": {"a": 4.144, "c": 7.709}, "sites": [["Ni", "1a", 0, 0, 0], ["Cu", "2d", "1/3", "2/3", 0.2178], ["Zn", "2c", 0, 0, 0.3185], ["Zn", "2d", "1/3", "2/3", 0.5526], ["Zn", "2d", "1/3", "2/3", 0.8964]], "relaxed_in": "r²SCAN", "starting_structure": "a calculated one from the Alexandria database"}, "values": {"plasma_frequency_eV": 7.46, "rms_fermi_velocity_1e5_m_per_s": 10.9, "resistivity_times_mean_free_path_1e-16_ohm_m2": 9.79, "lowest_plasma_frequency_eV": 6.76, "highest_plasma_frequency_eV": 7.78, "resistivity_times_mean_free_path_along_best_axis_1e-16_ohm_m2": 9.07, "resistivity_times_mean_free_path_along_worst_axis_1e-16_ohm_m2": 11.6}, "ground_state": {"method": "r²SCAN", "program": "dft", "energy_above_hull_meV_per_atom": 62, "magnetic_order": "none"}, "notes_on_the_results": {"notes": ["The plasma frequency is 7.78 eV in the ab plane and 6.76 along c, with a root mean square of 7.46. On their own k-mesh, these sums have 0.23 states per eV and atom at the Fermi level.", "The resistivity times λ is 9.07 × 10⁻¹⁶ Ω m² in the ab plane and 11.6 along c, with a harmonic mean of 9.79."]}, "run_times": {"this_property": ["r²SCAN single point with band energies (9 atoms, 450 k-points, bands at 84 k-points): 16 s on 4 vCPUs (AMD EPYC).", "r²SCAN single point with band energies, 4 runs (9 atoms, 450 k-points): from 10 s to 23 s (both of those: bands at 320 k-points) on 16 vCPUs (Intel Xeon), summing to 61 s.", "BoltzTraP2, band interpolation and Boltzmann transport, 3 runs (9 atoms, 6 bands): from 14 s (214 irreducible k-points) to 21 s (84 irreducible k-points) on 4 vCPUs (Intel Xeon), summing to 49 s.", "Together these used 21 vCPU-minutes."]}}